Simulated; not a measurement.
{"formula": "Rb2ZrF6", "space_group": "P-3m1", "property": "infrared spectrum", "method": {"name": "r²SCAN, from the harmonic vibrations at Γ and the Born charges", "program": "dft", "known_error": "In our tests of r²SCAN on 200 measured infrared and Raman lines of 41 crystals, half of the frequencies were within 1.6% and nine in ten within 7%, soft ones worst, but no intensity was compared with a measurement."}, "notes": ["By symmetry, the optical modes are 3A1g + 4Eg, seen in Raman spectra alone; 3A2u + 4Eu, seen in infrared spectra alone; and A1u + A2g, seen in neither.", "Only a few kinds of bond are examined in naming a mode's motion, so it may also stretch others.", "The lines are at their harmonic, transverse frequencies. Stability away from Γ wasn't calculated. Intensities are areas, averaged over directions and for a mole of the formula as it's written. A relative one has the largest as 100, and is null where symmetry forbids the line. Brackets give the direction of the field that is absorbed. Only the main shares of the kinetic energy are given.", "The remaining notes are on the crystal's structure and ground state.", "The gap of a halide in r²SCAN is typically 25 to 35% too narrow, by our tests."], "values": {"infrared_active_lines": 7, "strongest_line_cm-1": 499, "its_intensity_km_per_mol": 1091, "total_intensity_km_per_mol": 2162, "highest_polar_longitudinal_frequency_cm-1": 582, "lines": [{"frequency_cm-1": 43, "symmetry": "A2g", "relative_intensity": null, "raman_active": false, "kinetic_energy": "F 100%", "motion": "turns ZrF₆ groups"}, {"frequency_cm-1": 73, "symmetry": "A1g", "relative_intensity": null, "raman_active": true, "kinetic_energy": "Rb 100%"}, {"frequency_cm-1": 77, "symmetry": "Eg", "relative_intensity": null, "raman_active": true, "kinetic_energy": "F 85%", "motion": "turns ZrF₆ groups"}, {"frequency_cm-1": 85, "symmetry": "Eg", "relative_intensity": null, "raman_active": true, "kinetic_energy": "Rb 85%, F 15%"}, {"frequency_cm-1": 86, "symmetry": "A2u (∥ c)", "relative_intensity": 7, "raman_active": false, "kinetic_energy": "Rb 54%, F 28%, Zr 17%"}, {"frequency_cm-1": 90, "symmetry": "Eu (⊥ c)", "relative_intensity": 20, "raman_active": false, "kinetic_energy": "Rb 53%, F 35%"}, {"frequency_cm-1": 143, "symmetry": "Eu (⊥ c)", "relative_intensity": 0, "raman_active": false, "kinetic_energy": "F 100%", "motion": "bends ZrF₆ groups"}, {"frequency_cm-1": 150, "symmetry": "A1u", "relative_intensity": null, "raman_active": false, "kinetic_energy": "F 100%", "motion": "bends ZrF₆ groups"}, {"frequency_cm-1": 162, "symmetry": "A2u (∥ c)", "relative_intensity": 12, "raman_active": false, "kinetic_energy": "F 65%, Zr 35%", "motion": "bends ZrF₆ groups"}, {"frequency_cm-1": 215, "symmetry": "Eu (⊥ c)", "relative_intensity": 15, "raman_active": false, "kinetic_energy": "F 65%, Zr 34%", "motion": "bends ZrF₆ groups"}, {"frequency_cm-1": 229, "symmetry": "Eg", "relative_intensity": null, "raman_active": true, "kinetic_energy": "F 100%", "motion": "bends ZrF₆ groups"}, {"frequency_cm-1": 248, "symmetry": "A1g", "relative_intensity": null, "raman_active": true, "kinetic_energy": "F 100%", "motion": "bends ZrF₆ groups"}, {"frequency_cm-1": 463, "symmetry": "Eg", "relative_intensity": null, "raman_active": true, "kinetic_energy": "F 100%", "motion": "stretches Zr–F antisymmetrically"}, {"frequency_cm-1": 489, "symmetry": "A2u (∥ c)", "relative_intensity": 44, "raman_active": false, "kinetic_energy": "F 76%, Zr 24%", "motion": "stretches Zr–F antisymmetrically"}, {"frequency_cm-1": 499, "symmetry": "Eu (⊥ c)", "relative_intensity": 100, "raman_active": false, "kinetic_energy": "F 70%, Zr 30%", "motion": "stretches Zr–F antisymmetrically"}, {"frequency_cm-1": 577, "symmetry": "A1g", "relative_intensity": null, "raman_active": true, "kinetic_energy": "F 100%", "motion": "stretches Zr–F symmetrically"}]}, "structure": {"cell": {"a": 6.124, "c": 4.766}, "sites": [["Rb", "2d", "1/3", "2/3", 0.3019], ["Zr", "1a", 0, 0, 0], ["F", "6i", 0.1592, 0.8408, 0.7691]], "relaxed_in": "r²SCAN", "starting_structure": "a measured one from the Crystallography Open Database"}, "ground_state": {"method": "r²SCAN", "program": "dft", "energy_above_hull_meV_per_atom": 0, "magnetic_order": "none"}, "notes_on_the_results": {"notes": ["The Born charges, as means over directions and each element's atoms, are 1.27 for Rb, 4.35 for Zr and −1.15 for F. A line's dipole needn't follow from the mean Born charges, since their principal values run from −1.85 to −0.78 for F."]}, "run_times": {"this_property": ["r²SCAN DFPT Γ-point phonons, permittivity and Born charges with their ground state (9 atoms, 80 k-points, further k-points of its own for the field's response): 12 s on 16 vCPUs (AMD EPYC)."]}}